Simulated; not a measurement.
{"material": "amorphous SiO₂/largely crystalline HfO₂ with an oxide layer of 75% B and 25% Lu", "family": "dipole layers between amorphous silica and largely crystalline hafnia", "design": {"dopant": "Lu", "codopant": "B", "share": 75}, "added_cations_1e14_per_cm2": {"B": 5.44, "Lu": 1.81}, "method": "Learned potentials made this structure. NEP89 quenched the two films, and PET-MAD relaxed them, and then, with every mass set to 25 u, melted the middle of the stack at 5000 K, held it at 3200 K for 4.5 ps, cooled it to 1400 K in 9 ps and then to 100 K, and relaxed it. r²SCAN at 500 eV (PAW, Γ point, dipole correction) then relaxed it for up to 12 steps, towards 0.12 eV/Å. Atoms tagged 0 stayed where the potentials put them, and those tagged 2 moved as one body. The undoped stacks' and crystalline oxides' values were calculated beforehand in the DFT code, with the same PAW files. A threshold shift is the vacuum step of a blank, which is the same stack with a layer of HfO₂, less this stack's.", "check_against_measurements": "This method missed its check: for six elements, differences between mean shifts were 0.32 V off, where 0.25 was allowed and predicting no change gives 0.44. That supports a large change's direction, and not its size. The other quantities are unchecked. No measured shift was compared for B. No measured shift was compared for Lu.", "limits": "There is no silicon channel, gate metal or fixed charge, and the layer was put at the interface by hand. The potentials have no explicit long-range electrostatics. PET-MAD's energies favour large dipoles more than r²SCAN's do, so it probably exaggerates differences between layers. The slab's free faces can set its gap. The melt's height is fixed by an assumed volume for each oxide, which the added thickness mostly repeats.", "note": "This is one small glass. Its step scatters from glass to glass by 0.6 to 1.2 V, depending on the layer, so only the mean of many is a prediction. A state's shares are as the DFT code divides it among the atoms, and another division would give other shares.", "zero_of_the_shifts": "The blank only adds HfO₂ to HfO₂, which should shift nothing, yet its vacuum step lies 0.26 ± 0.05 V from that of the stack with no layer, for an unknown cause. So the zero of these shifts is unsure by about that much, and those from the blank were mostly more negative than the measured ones. This layer's mean shift is negative from the blank and positive from the stack with no layer, so the calculation doesn't show which way it moves a threshold.", "threshold_shift_of_all_cells_V": {"mean": -0.133, "standard_error": 0.079, "cells": 128, "mean_from_the_stack_with_no_layer": 0.132}, "r2SCAN": {"vacuum_step_hafnia_less_silica_eV": -1.585, "slab_gap_eV": 3.822, "highest_filled_state_shares": {"O": 0.86, "Si": 0.0, "Hf": 0.02, "B": 0.03, "Lu": 0.09}, "lowest_empty_state_shares": {"O": 0.4, "Si": 0.0, "Hf": 0.6, "B": 0.0, "Lu": 0.0}, "threshold_shift_V": -0.269, "largest_force_left_eV_per_angstrom": 0.094, "dopants": {"B": {"effective_coordination_number": 2.97, "oxygen_bond_angstrom": 1.364, "share_of_its_oxygens_on_Si": 0.31, "share_of_its_oxygens_on_Hf": 0.5}, "Lu": {"effective_coordination_number": 5.59, "oxygen_bond_angstrom": 2.203, "share_of_its_oxygens_on_Si": 0.09, "share_of_its_oxygens_on_Hf": 0.82}}, "Si_O_Si_bridges": 44, "oxygens_on_one_Si": 8, "O_O_bonds": 0}, "structure_from_the_learned_potentials": {"cell_angstrom": [10.5, 10.5, 29.0], "elements": "O O O O O O O O O O Si O O Si O Si O Si Si Si O O Si O Si Si O O O O O O O O O Si Si Si Si O O O O Si Si Si Si O O O O O O Si O Si Si Si O Si Si O O O Si O O O O O O O Hf O O Hf O O O Hf Hf O Hf O Hf Hf Hf Hf O Hf O O Hf O O O Hf Hf Hf O O O O O O O O O O O O Hf Hf O Hf Hf O O O Hf O O Hf O O O O O Hf O O O O O O Hf O O Hf O O O O Hf O B B B O O Lu O O O O B O O O Lu O B B O", "tags": "00000010100110011001011100111000000101111111001101010010101110101011111111121122221111221121212211222221111222121122121111112121212212212211222211111111111111111111", "positions_angstrom": [[5.554, 1.892, 6.35], [6.562, 4.452, 5.842], [10.26, 9.547, 7.787], [0.335, 1.472, 8.906], [4.855, 10.169, 7.714], [3.696, 0.195, 5.374], [9.686, 4.482, 11.623], [0.95, 10.071, 5.46], [1.591, 9.197, 12.895], [6.982, 8.707, 7.815], [5.445, 3.518, 6.644], [4.658, 7.671, 14.664], [5.012, 1.221, 11.292], [2.313, 3.588, 6.278], [0.058, 5.784, 8.053], [3.435, 7.408, 9.732], [2.18, 5.27, 12.546], [0.138, 5.9, 6.438], [1.889, 1.726, 8.51], [4.938, 9.242, 14.367], [4.656, 7.613, 8.619], [2.034, 7.13, 8.953], [5.143, 6.208, 14.158], [7.994, 3.714, 9.702], [2.177, 0.62, 5.834], [10.296, 10.442, 9.116], [9.884, 4.52, 14.971], [2.531, 0.722, 11.833], [8.756, 2.081, 11.609], [8.821, 9.131, 5.756], [3.919, 3.954, 6.186], [5.776, 3.847, 8.234], [0.394, 7.495, 6.088], [2.238, 0.575, 7.442], [6.264, 9.827, 5.574], [5.687, 10.257, 11.501], [7.304, 8.705, 6.202], [3.519, 1.772, 11.068], [0.868, 6.092, 9.411], [1.528, 5.43, 14.77], [8.892, 0.019, 9.91], [6.353, 5.708, 10.178], [3.132, 8.701, 10.714], [2.786, 4.824, 11.121], [7.601, 5.665, 6.284], [6.919, 4.729, 9.038], [8.632, 0.489, 11.439], [5.063, 9.467, 12.759], [7.612, 5.646, 7.906], [3.728, 6.033, 10.571], [9.173, 5.46, 5.837], [9.648, 10.426, 12.571], [2.057, 3.175, 7.825], [10.387, 9.056, 6.244], [0.852, 9.824, 10.236], [5.102, 0.3, 6.23], [6.781, 5.762, 11.742], [5.566, 8.991, 8.58], [1.568, 4.755, 10.046], [1.987, 9.691, 11.405], [8.393, 3.581, 11.272], [7.103, 7.134, 5.747], [5.588, 6.376, 12.595], [1.957, 2.213, 5.411], [9.688, 6.087, 11.902], [1.336, 4.87, 5.928], [5.738, 9.435, 10.113], [8.153, 6.64, 11.879], [3.459, 3.365, 11.384], [10.486, 6.741, 10.636], [3.079, 1.598, 9.547], [7.197, 0.02, 11.892], [1.731, 10.107, 14.682], [6.318, 9.082, 18.134], [8.341, 6.96, 19.962], [1.301, 7.218, 22.094], [7.159, 4.212, 12.141], [8.548, 4.402, 19.297], [8.301, 5.852, 23.57], [10.051, 4.553, 23.199], [4.804, 1.969, 22.097], [4.804, 5.85, 23.566], [10.06, 5.774, 19.538], [1.165, 4.441, 19.514], [10.388, 2.527, 15.95], [4.509, 8.331, 18.488], [6.549, 9.802, 23.196], [6.554, 4.556, 23.197], [9.777, 1.488, 17.716], [6.45, 0.191, 19.526], [6.55, 8.329, 21.804], [4.925, 4.571, 19.511], [1.3, 1.967, 22.098], [3.244, 1.322, 17.661], [1.3, 8.658, 23.619], [8.299, 0.6, 23.574], [1.275, 7.99, 17.777], [9.962, 0.44, 19.46], [10.049, 9.804, 23.197], [3.052, 3.079, 21.813], [10.052, 3.079, 21.811], [8.298, 8.659, 23.616], [4.805, 3.409, 23.623], [1.291, 6.983, 19.899], [3.104, 6.838, 17.91], [8.452, 3.007, 16.203], [4.675, 9.729, 19.909], [4.798, 0.6, 23.569], [10.051, 8.329, 21.807], [3.051, 8.33, 21.807], [4.071, 2.629, 15.933], [8.301, 7.217, 22.092], [3.1, 0.567, 19.488], [7.154, 6.609, 17.707], [4.8, 7.218, 22.092], [3.052, 4.553, 23.199], [2.687, 9.315, 18.485], [1.302, 5.848, 23.567], [4.856, 7.005, 19.906], [6.728, 5.507, 19.338], [6.52, 1.465, 17.986], [1.278, 8.727, 15.956], [8.324, 8.285, 18.129], [4.746, 1.754, 19.932], [8.302, 3.41, 23.624], [10.377, 9.234, 18.508], [10.048, 5.8, 21.611], [8.312, 1.7, 19.975], [8.301, 1.967, 22.099], [3.826, 5.281, 14.274], [1.301, 3.407, 23.626], [3.044, 0.551, 21.612], [8.236, 9.725, 19.605], [3.051, 5.802, 21.613], [10.047, 0.551, 21.614], [3.164, 5.555, 19.498], [4.801, 8.658, 23.62], [6.548, 0.552, 21.613], [8.084, 2.674, 18.158], [2.897, 4.002, 18.14], [1.298, 0.599, 23.571], [6.553, 5.801, 21.609], [6.554, 3.08, 21.81], [3.05, 9.805, 23.197], [10.004, 6.757, 17.762], [7.592, 9.678, 15.358], [2.545, 5.35, 13.862], [1.554, 3.937, 18.279], [6.667, 4.131, 17.695], [1.267, 1.346, 19.928], [7.893, 5.141, 16.122], [0.677, 3.696, 17.311], [6.232, 9.588, 15.267], [10.265, 6.309, 13.402], [8.178, 10.495, 14.427], [3.098, 1.844, 16.345], [3.682, 10.084, 14.906], [8.332, 9.012, 16.277], [10.383, 0.819, 14.617], [4.83, 2.96, 17.908], [6.382, 5.59, 14.93], [9.386, 0.224, 13.886], [0.209, 5.413, 14.362], [1.877, 1.552, 15.708]]}, "structure_after_r2SCAN": {"cell_angstrom": [10.5, 10.5, 29.0], "elements": "O O O O O O O O O O Si O O Si O Si O Si Si Si O O Si O Si Si O O O O O O O O O Si Si Si Si O O O O Si Si Si Si O O O O O O Si O Si Si Si O Si Si O O O Si O O O O O O O Hf O O Hf O O O Hf Hf O Hf O Hf Hf Hf Hf O Hf O O Hf O O O Hf Hf Hf O O O O O O O O O O O O Hf Hf O Hf Hf O O O Hf O O Hf O O O O O Hf O O O O O O Hf O O Hf O O O O Hf O B B B O O Lu O O O O B O O O Lu O B B O", "tags": "00000010100110011001011100111000000101111111001101010010101110101011111111121122221111221121212211222221111222121122121111112121212212212211222211111111111111111111", "positions_angstrom": [[5.554, 1.892, 6.35], [6.562, 4.452, 5.842], [10.26, 9.547, 7.787], [0.335, 1.472, 8.906], [4.855, 10.169, 7.714], [3.696, 0.195, 5.374], [9.71, 4.469, 11.599], [0.95, 10.071, 5.46], [1.602, 9.1, 12.838], [6.982, 8.707, 7.815], [5.445, 3.518, 6.644], [4.741, 7.638, 14.699], [4.972, 1.182, 11.314], [2.313, 3.588, 6.278], [0.058, 5.784, 8.053], [3.442, 7.394, 9.721], [2.225, 5.257, 12.553], [0.138, 5.9, 6.438], [1.889, 1.726, 8.51], [4.989, 9.206, 14.351], [4.656, 7.613, 8.619], [2.046, 7.111, 8.942], [5.199, 6.184, 14.148], [7.988, 3.7, 9.697], [2.177, 0.62, 5.834], [10.296, 10.442, 9.116], [9.989, 4.39, 14.844], [2.492, 0.691, 11.844], [8.796, 2.07, 11.605], [8.821, 9.131, 5.756], [3.919, 3.954, 6.186], [5.776, 3.847, 8.234], [0.394, 7.495, 6.088], [2.238, 0.575, 7.442], [6.264, 9.827, 5.574], [5.689, 10.24, 11.498], [7.304, 8.705, 6.202], [3.489, 1.746, 11.088], [0.881, 6.079, 9.404], [1.586, 5.431, 14.772], [8.871, 0.031, 9.865], [6.374, 5.71, 10.183], [3.146, 8.706, 10.677], [2.802, 4.811, 11.117], [7.601, 5.665, 6.284], [6.919, 4.729, 9.038], [8.628, 0.485, 11.396], [5.108, 9.399, 12.742], [7.612, 5.646, 7.906], [3.737, 6.026, 10.569], [9.173, 5.46, 5.837], [9.658, 10.348, 12.468], [2.057, 3.175, 7.825], [10.387, 9.056, 6.244], [0.844, 9.801, 10.215], [5.102, 0.3, 6.23], [6.813, 5.755, 11.742], [5.566, 8.991, 8.58], [1.579, 4.744, 10.047], [1.98, 9.658, 11.37], [8.415, 3.567, 11.259], [7.103, 7.134, 5.747], [5.62, 6.378, 12.587], [1.957, 2.213, 5.411], [9.719, 6.07, 11.894], [1.336, 4.87, 5.928], [5.756, 9.431, 10.108], [8.186, 6.627, 11.892], [3.449, 3.341, 11.386], [10.51, 6.732, 10.632], [3.057, 1.577, 9.564], [7.19, 0.064, 11.875], [1.773, 10.027, 14.597], [6.409, 8.93, 18.026], [8.423, 6.814, 19.822], [1.376, 7.066, 21.943], [7.19, 4.204, 12.135], [8.625, 4.259, 19.152], [8.375, 5.7, 23.419], [10.126, 4.4, 23.048], [4.878, 1.816, 21.946], [4.878, 5.697, 23.415], [10.138, 5.621, 19.388], [1.25, 4.295, 19.415], [10.46, 2.418, 15.822], [4.584, 8.192, 18.329], [6.624, 9.649, 23.045], [6.628, 4.404, 23.046], [9.846, 1.339, 17.566], [6.521, 0.048, 19.38], [6.624, 8.177, 21.653], [4.998, 4.435, 19.375], [1.375, 1.815, 21.947], [3.311, 1.185, 17.509], [1.374, 8.506, 23.468], [8.374, 0.447, 23.422], [1.345, 7.847, 17.627], [10.037, 0.304, 19.31], [10.124, 9.651, 23.046], [3.126, 2.926, 21.661], [10.126, 2.927, 21.66], [8.372, 8.506, 23.465], [4.879, 3.257, 23.472], [1.36, 6.838, 19.746], [3.174, 6.704, 17.76], [8.525, 2.892, 16.066], [4.741, 9.589, 19.743], [4.872, 0.447, 23.418], [10.126, 8.176, 21.656], [3.126, 8.178, 21.656], [4.143, 2.522, 15.794], [8.375, 7.065, 21.94], [3.167, 0.422, 19.33], [7.229, 6.473, 17.588], [4.875, 7.065, 21.941], [3.127, 4.4, 23.048], [2.752, 9.171, 18.339], [1.376, 5.696, 23.416], [4.918, 6.869, 19.755], [6.799, 5.367, 19.205], [6.597, 1.318, 17.837], [1.316, 8.623, 15.833], [8.407, 8.152, 18.009], [4.815, 1.609, 19.78], [8.376, 3.258, 23.472], [10.45, 9.088, 18.377], [10.123, 5.648, 21.46], [8.386, 1.562, 19.825], [8.376, 1.814, 21.948], [3.884, 5.266, 14.271], [1.375, 3.254, 23.475], [3.118, 0.399, 21.461], [8.315, 9.593, 19.472], [3.126, 5.65, 21.461], [10.121, 0.398, 21.462], [3.234, 5.427, 19.349], [4.875, 8.505, 23.469], [6.623, 0.399, 21.461], [8.154, 2.531, 18.008], [2.956, 3.871, 18.0], [1.372, 0.446, 23.42], [6.627, 5.649, 21.458], [6.628, 2.928, 21.658], [3.124, 9.652, 23.046], [10.067, 6.604, 17.609], [7.64, 9.586, 15.282], [2.602, 5.341, 13.864], [1.613, 3.795, 18.169], [6.741, 3.997, 17.565], [1.34, 1.204, 19.783], [7.994, 5.037, 16.024], [0.704, 3.578, 17.221], [6.273, 9.596, 15.239], [10.316, 6.278, 13.389], [8.236, 10.388, 14.353], [3.169, 1.737, 16.203], [3.716, 10.028, 14.868], [8.378, 8.851, 16.148], [10.436, 0.712, 14.507], [4.902, 2.822, 17.78], [6.453, 5.548, 14.876], [9.427, 0.125, 13.79], [0.285, 5.357, 14.312], [1.936, 1.479, 15.58]]}, "run_times": ["melt and quench of 2 cells with the learned potential PET-MAD, 64 runs (164 atoms): 1,990 to 3,538 s each on 4 vCPUs (AMD EPYC, Intel Xeon).", "r²SCAN relaxation, 128 runs (164 atoms): 103 to 1,039 s each on 16 vCPUs (AMD EPYC, Intel Xeon).", "HSE06 single point, 4 runs (164 atoms): 439 to 869 s each on 16 vCPUs (AMD EPYC, Intel Xeon)."]}